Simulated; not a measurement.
{"formula": "Ba4SrPd2", "space_group": "Ima2", "property": "electric field gradients and quadrupole couplings", "method": {"name": "r²SCAN", "program": "our DFT code", "known_error": "In our tests on 74 crystals, 83 quadrupole couplings of various elements lay typically 10% from the measured ones, and within 25% four times in five, though small ones can be far off."}, "notes": ["The gradients are for atoms at rest. Vzz is the tensor's principal value of largest size. A coupling is the size of eQVzz/h, for the isotope's tabulated quadrupole moment Q (Stone, IAEA, INDC(NDS)-0833, 2021). A site's number counts its element's sites in the structure's order."], "caution": "Some of these results are doubtful; see the notes after them.", "structure": {"cell": {"a": 8.728, "b": 19.23, "c": 7.578}, "sites": [["Ba", "4b", 0.25, 0.0069, 0], ["Ba", "4b", 0.25, 0.1145, 0.4866], ["Ba", "8c", 0.0033, 0.692, 0.5241], ["Sr", "4b", 0.25, 0.5937, 0.9833], ["Pd", "4a", 0, 0, 0.2853], ["Pd", "4b", 0.25, 0.2426, 0.7647]], "relaxed_in": "r²SCAN", "starting_structure": "a calculated one from the Alexandria database"}, "values": {"sites": {"Ba1": {"Vzz_1e21_V_per_m2": 7.25, "asymmetry": 0.46, "Vzz_axis": "at 89° to its shortest bond (to Pd)", "isotope": "137Ba", "quadrupole_coupling_size_MHz": 41.4, "highest_NQR_line_MHz": 21.4}, "Ba2": {"Vzz_1e21_V_per_m2": -4.43, "asymmetry": 0.85, "Vzz_axis": "towards a neighbouring Pd", "isotope": "137Ba", "quadrupole_coupling_size_MHz": 25.3, "highest_NQR_line_MHz": 14.1}, "Ba3": {"Vzz_1e21_V_per_m2": 4.46, "asymmetry": 0.36, "Vzz_axis": "at 88° to its shortest bond (to Pd)", "isotope": "137Ba", "quadrupole_coupling_size_MHz": 25.4, "highest_NQR_line_MHz": 13.0}, "Sr": {"Vzz_1e21_V_per_m2": 3.94, "asymmetry": 0.1, "isotope": "87Sr", "quadrupole_coupling_size_MHz": 29.0, "highest_NQR_line_MHz": 4.83}, "Pd1": {"Vzz_1e21_V_per_m2": -8.25, "asymmetry": 0.78, "isotope": "105Pd", "quadrupole_coupling_size_MHz": 132, "highest_NQR_line_MHz": 36.1}, "Pd2": {"Vzz_1e21_V_per_m2": -3.05, "asymmetry": 0.96, "isotope": "105Pd", "quadrupole_coupling_size_MHz": 48.6, "highest_NQR_line_MHz": 13.0}}}, "ground_state": {"method": "r²SCAN", "program": "our DFT code", "energy_above_hull_meV_per_atom": 74, "magnetic_order": "none"}, "notes_on_the_results": {"notes": ["The gradient at Pd1 and Pd2 is what is left of large parts that cancel. In our repeats of gradients over 0.3 × 10²¹ V/m² that passed our other checks, our DFT code's and VASP's sizes differed by over a quarter at 3 of 36 sites of Pd and 12 of 55 of Pt.", "At Sr, Pd1 and Pd2, a coarser mesh of k-points may change the gradient by up to a quarter, or by 0.04 × 10²¹ V/m² where it is small.", "Where the asymmetry is near 1, Vzz's sign and axis say little."]}, "run_times": {"this_property": ["Our DFT code, r²SCAN single point with electric field gradients, 2 runs (14 atoms): 47 s (147 k-points) and 72 s (320 k-points) on 16 vCPUs (Intel Xeon)."]}}